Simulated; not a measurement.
{"formula": "HoIr", "space_group": "Pm-3m", "property": "relaxed structure and ground state", "method": {"name": "vdW-DF2", "program": "VASP 6.6.1", "in_general": "The crystal is relaxed with density functional theory in VASP, a plane-wave PAW code, using vdW-DF2, a nonlocal van der Waals functional, with spin. DFT starts from a learned potential's guess (PET-MAD or PET-OMat) where that lies near the starting structure, and from the starting structure too where the guess goes far. A few collinear magnetic orders are tried wherever a moment survives, and the relaxation keeps the starting symmetry unless such an order lowers it. All this is at 0 K, for perfectly ordered crystals, without zero-point energy, spin–orbit coupling or a Hubbard U. VASP gives the energies, forces and stresses, and our own optimiser moves the atoms and the cell, with the stress corrected for the finite cutoff.", "caveats": ["Holding 4f in the core can leave false steps in formation energy against La and Lu, which keep it in the valence. We haven't measured them in vdW-DF2. A frozen 4f shell overstates the lanthanides' contraction. In our r²SCAN tests against measured cells, insulators' volumes were typically 2% too large with Pr or Nd and 1 to 2% too small with Dy to Tm, against 0.5% too large with Y, La or Lu.", "Our PAW files hold the 4f electrons of Ho in the core, as those of a trivalent ion, so its 4f moments and levels are left out unless a method treats that shell by name."]}, "notes": ["Ho is calculated as trivalent, with its 4f electrons held in the core, so their moment and levels are left out.", "Holding 4f in the core can leave false steps in formation energy against La and Lu, which keep it in the valence. We haven't measured them in vdW-DF2. A frozen 4f shell overstates the lanthanides' contraction. In our r²SCAN tests against measured cells, insulators' volumes were typically 2% too large with Pr or Nd and 1 to 2% too small with Dy to Tm, against 0.5% too large with Y, La or Lu."], "values": {"volume_Å3_per_atom": 21.44, "density_g_per_cm3": 13.83, "formation_energy_eV_per_atom": -1.052, "band_gap_eV": 0.0, "magnetic_order_without_4f_moments": "none"}, "structure": {"cell": {"a": 3.5}, "sites": [["Ho", "1a", 0, 0, 0], ["Ir", "1b", 0.5, 0.5, 0.5]], "relaxed_in": "vdW-DF2", "starting_structure": "a measured one from the Crystallography Open Database", "before_relaxation": {"space_group": "Pm-3m", "cell": {"a": 3.383}, "sites": [["Ho", "1a", 0, 0, 0], ["Ir", "1b", 0.5, 0.5, 0.5]]}}, "measured": ["Measured at an unlisted temperature: a = 3.383 Å (Acta Crystallographica 18, 837, 1965; COD 2310186). The relaxed volume is 10.7% larger."], "notes_on_the_results": {"notes": ["Relaxed HoIr: space group Pm-3m, 2 atoms in the primitive cell, 21.44 Å³ per atom, 13.83 g/cm³", "Neighbours: Ho has 8 Ir at 3.03 Å and 6 Ho at 3.50 Å. Ir has 8 Ho at 3.03 Å and 6 Ir at 3.50 Å.", "Formation energy: −1.052 eV per atom, from hcp Ho (space group P6_3/mmc) and fcc Ir (space group Fm-3m).", "Magnetism: no moments. No lower state came from starting with parallel or opposed spins. The first, coarse run had moments, which died in the relaxation. Ho's 4f moment is left out, since its 4f electrons are held in the core.", "Band gap (vdW-DF2): none, so it is a metal. The density of states at the Fermi level, averaged over about 0.1 eV, is 0.49 per eV per atom."]}, "run_times": {"this_calculation": ["VASP, vdW-DF2 single point, 8 runs (light settings): from 10 s (2 atoms, 1,024 k-points) to 75 s (4 atoms, 512 k-points, spin-polarised) on 16 vCPUs, summing to 4.8 min.", "The learned potential PET-OMat, finite-difference Hessian to precondition DFT's relaxation, 3 runs (2 atoms): 7 to 10 s each on 4 vCPUs (AMD EPYC), summing to 25 s.", "VASP, vdW-DF2 relaxation, 3 runs (2 atoms, 3 steps): from 52 s (2,916 k-points) to 87 s (1,024 k-points, spin-polarised) on 16 vCPUs, summing to 3.6 min.", "VASP, vdW-DF2 single point with band energies (2 atoms, 11×11×11 k-mesh, bands at 118 k-points): 25 s on 16 vCPUs (AMD EPYC).", "Together these used 2.4 vCPU-hours."]}}